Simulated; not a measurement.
{"step": "Mo(C6H6)2* → Mo(cyclo[CCHCHCHCHCH])(C6H6)* + H*", "covered_by": "C6H6*, 2 in the cell, or 1.1 a nm²", "abbreviations": {"C6H6": "benzene, C6H6"}, "face": "Mo(110)", "about": "Part of a network of reactions for the thermal atomic layer deposition of Mo on itself. The slab was cut from the crystal at rev-vdW-DF2's lattice (a = 3.149 Å), and is 6.7 Å thick, with its lowest 50% of atoms held. In rev-vdW-DF2's tests of this slab with Cl, CO and an adatom, a finer k-mesh than the energies' moved an energy of adsorption by up to 0.03 eV (1.5%), a wider cell (where the site was the same) by 0.02 eV (0.8%), and more held layers by 0.02 eV (0.9%), where the percentages are of those energies' mean size. ", "method": "Plane-wave PAW DFT in our DFT code. rev-vdW-DF2 made the structures and vibrations, from starts that learned potentials proposed, and r²SCAN+rVV10, optB88-vdW and RPBE are single points on those structures. optB88-vdW is close kin to rev-vdW-DF2, so their agreement shows little. RPBE has no dispersion, so it binds large fragments too weakly, to the slab and to each other. A star marks what is adsorbed. Energies are electronic, with no zero-point energy unless they say so. PET-MAD ran with D3 dispersion. The slab is Mo100, with its lowest 50 atoms held, in a cell of 1.75 nm² by 25 Å, with a dipole correction. Its k-mesh is 2×2 shifted for structures and 3×3 for energies, which are extrapolated from a Gaussian smearing of 0.2 eV. Each energy had a search for lower electronic states. rev-vdW-DF2's also tested for a magnet, and the other methods have spin only where it found one. In a bond or a structure the slab's atoms are marked (s) and the layer's (l), and z is from the slab's highest atom under the layer alone. Atoms count as bonded within 1.22 times the sum of their covalent radii plus 0.1 Å, and hollows of different stacking aren't told apart. Wavenumbers are with the slab held still, so by the reduced mass the stretch of a bond to one of its atoms is too low, by up to about half where that atom is much the lighter. The layer is held still too, so the stretch of a heavy atom's bond to one of its light atoms can be several times too low. The layer's copies are spectators, and whatever the equation names is added to them. Every structure has that same count, which stay whole on the slab but are arranged anew, and its energy is taken against the layer alone, as its own search arranged it, which needn't be the lowest way. What is added can squeeze the spectators into the rest of a small cell, which can cost more than on a wide face at this coverage. Only a metal atom that is added, bare or in a complex, may bond to spectators, and not if one of its ligands is their like. Any other bond to one counts as another species, and so as another step. Whether such a layer would form, or last at a process's temperature, isn't tested here. Each reactant and product is at its lowest found, in a cell of its own with the whole layer. But Mo(C6H6)2* was sought by landing the free molecule, so a lower form may lie behind a barrier. A path may pass through such a form, and the values still count from the given one.", "the_layer_alone_in_rev-vdW-DF2": {"copies_by_their_bonds": {"C to 1 Mo (×3); C to 2 Mo (×2); C to 3 Mo": 2}}, "search": "The learned potential PET-MAD began 18 scans and 40 guesses with the bonds half made, tried tops in 64 further arrangements of the spectators, and refined the lowest. DFT tried 3 of its lowest paths, and a lower one may exist. Moves between sites, of the spectators too, are taken to be faster than the step.", "known_errors": ["Against 15 barriers of small molecules on Ru, Rh, Ir and NiAl, derived from measurements (three are those of functionals that match molecular beams, one of them RPBE), the mean absolute error was 0.41 eV (46% of the mean size) in rev-vdW-DF2, 0.50 (55%) in r²SCAN+rVV10, 0.35 (39%) in optB88-vdW and 0.16 (18%) in RPBE. On average rev-vdW-DF2 put the 7 from the gas 0.56 eV (77%) too low, the 5 splittings on the surface 0.29 eV (31%) too low and the 3 recombinations 0.28 eV (22%) too high. In rev-vdW-DF2, 29 differences between them of over 0.2 eV (0.87 on average) were 58% off, and 86% had the right sign. So rev-vdW-DF2 missed our pass mark (0.2 eV and 25%, with differences under 50% off and 85% right in sign). RPBE met it. Trends between faces are barely tested. No measured case had a halogen, a precursor or a large ligand, or was on Mo or a silicide.", "In all 26 whole reactions that were checked against tabulated enthalpies (of metal halides, carbonyls and RuO₄), all four methods put the way from the gaseous precursor to the film too far uphill, by a mean 1.6 to 1.9 eV a molecule (47% to 57% of the mean size). Their spread doesn't show this error, and how it's shared among the steps is unknown.", "That check is of clean faces. Among spectators only two values were checked, water's binding among O on Ru and CO's barrier to burning among O on Rh (with 0.44 of a layer, against the measured 0.5), and the mean absolute error was 0.18 eV (20% of the mean size) in rev-vdW-DF2, 0.33 (37%) in r²SCAN+rVV10, 0.18 (21%) in optB88-vdW and 0.27 (30%) in RPBE. These are too few for a pass.", "A lower arrangement may exist. A fragment that is no step's reactant has seldom had such a start.", "Of 161 random states and tops on covered faces, a search twice as long from another seed found one lower by over 0.1 eV for 29 (18%), by 1.12 eV at most, and only a higher one for 25. It found one for 1 of the 2 that had none.", "In 14 random cases with no spin in the narrower cells, VASP's r²SCAN+rVV10 gave the saddles' heights over their two ends within 0.008 eV of this program's on average (1.0% of their mean size), and 0.04 eV at worst."], "outcome": "The top is a saddle that was converged on DFT's forces, with a negative curvature along its mode. DFT relaxations from its two sides gave the structures before and after it. Those could stop at 0.05 eV/Å, so either may be a shelf and no true minimum.", "top_above_the_reactants_eV": {"covered": {"rev-vdW-DF2": 0.75, "r²SCAN+rVV10": 0.76, "optB88-vdW": 0.82, "RPBE": 0.84, "range": "0.09 eV, 11% of their mean size (0.07 eV without RPBE)"}, "clean": {"rev-vdW-DF2": 0.67, "r²SCAN+rVV10": 0.72, "optB88-vdW": 0.69, "RPBE": 0.71}}, "top_above_the_free_molecule_eV": {"covered": {"rev-vdW-DF2": -0.97, "r²SCAN+rVV10": -1.18, "optB88-vdW": -0.79, "RPBE": 1.07, "range": "2.25 eV, 224% of their mean size (0.39 eV without RPBE)", "signs": "differ, but only by RPBE's"}, "clean": {"rev-vdW-DF2": -1.34, "r²SCAN+rVV10": -1.53, "optB88-vdW": -1.17, "RPBE": 0.57}}, "rise_of_the_top_from_the_clean_face_eV": {"rev-vdW-DF2": 0.37, "r²SCAN+rVV10": 0.35, "optB88-vdW": 0.38, "RPBE": 0.5, "range": "0.15 eV, 38% of their mean size (0.03 eV without RPBE)", "signs": "agree"}, "rates": {"about": "By transition-state theory, at kT/h over the highest in free energy of the top and the two sides, with no tunnelling, diffusion or count of equivalent paths. Where two fragments meet, a constant is per site, and is to be multiplied by both coverages. The adsorbate's atoms vibrate harmonically on a rigid slab, with imaginary modes and those under 50 cm⁻¹ raised to that, which understates the entropy of what is loosely bound. They leave out the layer's own vibrations and the entropy of its arrangements. The products apart have no energy here, so no rise to them is counted.", "°C": [200, 300, 400], "forward": {"rev-vdW-DF2_zero_point_change_to_the_top_eV": -0.17, "rev-vdW-DF2_prefactor_over_the_top_at_300_°C_per_s": "5.7e+12", "log10_rate_constant_per_s": {"rev-vdW-DF2": [6.5, 7.6, 8.4], "r²SCAN+rVV10": [6.4, 7.6, 8.4], "optB88-vdW": [5.8, 7.0, 7.9], "RPBE": [5.6, 6.9, 7.8], "range": [0.9, 0.7, 0.6], "range_without_RPBE": [0.7, 0.6, 0.5]}}, "from_the_gas": {"about": "Of an ideal gas that is trapped at every collision, and then either leaves or takes this step, on 15 sites a nm². It assumes a free way to where the path begins, which may be a ready hole in the layer, so the real chance may be orders of magnitude lower.", "collisions_per_site_and_s_at_10_Pa": [5100.0, 4600.0, 4300.0], "log10_chance_per_collision_if_the_way_in_is_free": {"rev-vdW-DF2": [0.0, 0.0, 0.0], "r²SCAN+rVV10": [0.0, 0.0, 0.0], "optB88-vdW": [0.0, 0.0, 0.0], "RPBE": [-12.7, -11.0, -9.8], "range": [12.7, 11.0, 9.8], "range_without_RPBE": [0.0, 0.0, 0.0]}}}, "in_rev-vdW-DF2": {"apart": {"Mo(C6H6)2*": "C to 1 Mo (×5); C to 3 Mo", "H*": "H to 3 Mo"}, "along_the_path": {"before": {"eV_against_the_top_on_the_structures_mesh": -0.76, "parting_C8–H9_Å": 1.09, "bonded": "C to 1 Mo (×5); C to 3 Mo"}, "top": {"eV_against_the_top_on_the_structures_mesh": 0.0, "parting_C8–H9_Å": 1.62, "bonded": "C to 1 Mo (×3); C to 2 Mo; H to 2 Mo; C to 3 Mo; H to 1 Mo"}, "after": {"eV_against_the_top_on_the_structures_mesh": -0.43, "parting_C8–H9_Å": 2.43, "bonded": "C to 1 Mo (×3); C to 2 Mo; H to 3 Mo; C to 3 Mo; H to 1 Mo"}}, "at_the_top": {"bonds_to_the_slab_Å": {"C4–Mo(s)": [2.33], "C6–Mo(s)": [2.38, 2.59], "C8–Mo(s)": [2.1], "H9–Mo(s)": [1.91, 2.12], "C10–Mo(s)": [2.41, 2.42, 2.55], "H11–Mo(s)": [2.17], "C12–Mo(s)": [2.31]}, "own_bonds_Å": {"Mo1–C2": 2.35, "Mo1–C4": 2.39, "C2–C4": 1.45, "Mo1–C6": 2.4, "C4–C6": 1.48, "Mo1–C8": 2.06, "C6–C8": 1.5, "Mo1–C10": 2.46, "C8–C10": 1.51, "Mo1–C12": 2.36, "C2–C12": 1.44, "C10–C12": 1.49, "Mo1–C14": 2.25, "Mo1–C16": 2.32, "C14–C16": 1.42, "Mo1–C18": 2.23, "C16–C18": 1.43, "Mo1–C20": 2.25, "C18–C20": 1.44, "Mo1–C22": 2.28, "C20–C22": 1.42, "Mo1–C24": 2.24, "C14–C24": 1.44, "C22–C24": 1.42}, "bader_charge_e": -1.12, "bader_charges_e": {"Mo1": 1.2, "C2": -0.18, "C4": -0.26, "C6": -0.28, "C8": -0.47, "C10": -0.33, "C12": -0.28, "C14": -0.14, "C16": -0.1, "C18": -0.15, "C20": -0.14, "C22": -0.1, "C24": -0.15}, "work_function_eV": {"the_layer_alone": 4.02, "with_it": 3.56}, "wavenumbers_cm-1": "1013i 36 39 44 80 97 117 148 173 226 242 289 304 348 353 359 372 391 449 458 501 523 581 593 601 650 668 687 702 761 787 795 798 816 823 834 853 864 887 891 933 952 966 984 994 996 1020 1075 1093 1099 1113 1117 1149 1202 1254 1284 1300 1331 1361 1365 1403 1415 1422 1457 2634 2829 3067 3074 3079 3082 3082 3092 3098 3103 3106", "to_the_nearest_spectators_Å": ["H5–H(l) 2.55", "H11–H(l) 2.59"], "structure_Å": "Mo1 0.00 0.00 3.86; C2 1.72 0.70 2.41; H3 2.66 1.12 2.78; C4 1.63 -0.74 2.27; H5 2.42 -1.36 2.68; C6 0.32 -1.34 1.89; H7 0.19 -2.41 2.15; C8 -0.88 -0.45 2.05; H9 -2.15 -1.14 1.30; C10 -0.67 1.01 1.72; H11 -1.59 1.63 1.95; C12 0.60 1.59 2.23; H13 0.66 2.62 2.59; C14 -0.04 1.35 5.66; H15 0.14 2.42 5.70; C16 1.02 0.44 5.89; H17 2.03 0.82 6.05; C18 0.81 -0.96 5.70; H19 1.64 -1.65 5.78; C20 -0.53 -1.46 5.48; H21 -0.70 -2.53 5.38; C22 -1.61 -0.55 5.38; H23 -2.60 -0.92 5.14; C24 -1.37 0.86 5.40; H25 -2.20 1.55 5.25; Mo(s) 1.93 -0.70 -0.04; Mo(s) -0.87 -0.65 -0.04; Mo(s) -3.61 -0.65 -0.16; Mo(s) -1.83 1.96 -0.18; Mo(s) 0.95 1.90 -0.03; H(l) 4.84 -0.77 2.12; H(l) -2.05 4.06 2.68"}}, "notes": ["In RPBE the reactant lies above the free molecule at this structure, so barriers and rates from that state mean little there."], "doubts": ["The barrier to getting through the layer from the gas has no estimate here, and may be what limits this step."], "run_times": ["a search for a fragment's layers with the learned potential PET-MAD (172 atoms): 2,164 s on 16 vCPUs (Intel Xeon).", "anneals by molecular dynamics, and relaxations with a learned potential, and not DFT (124 atoms): 101 s on one shared H100.", "relaxations with a learned potential, and not DFT (124 atoms): 2 s on one shared H100.", "rev-vdW-DF2 relaxation of a slab in our DFT code, 4 runs (124 atoms): 256 to 274 s each on 16 vCPUs (AMD EPYC).", "rev-vdW-DF2 single point on a slab in our DFT code, with a search for lower electronic states, 3 runs (124 to 149 atoms): 59 to 912 s each on 16 vCPUs (AMD EPYC, Intel Xeon).", "a search for a fragment's poses with the learned potential PET-MAD (125 atoms): 539 s on 16 vCPUs (AMD EPYC).", "a search for a step's saddles with the learned potential PET-MAD, 2 runs (125 to 149 atoms): 1,010 to 1,115 s each on 16 vCPUs (AMD EPYC, Intel Xeon).", "a search for a fragment's poses among spectators with the learned potential PET-MAD (149 atoms): 434 s on 16 vCPUs (Intel Xeon).", "rev-vdW-DF2 search for a saddle and its ends in our DFT code, with the learned potential PET-MAD choosing the steps (149 atoms): 7,320 s on 16 vCPUs (Intel Xeon).", "r²SCAN+rVV10 single point on a slab in our DFT code, with a search for lower electronic states, 2 runs (124 to 149 atoms): 245 to 1,375 s each on 16 vCPUs (AMD EPYC, Intel Xeon).", "optB88-vdW single point on a slab in our DFT code, with a search for lower electronic states, 2 runs (124 to 149 atoms): 109 to 286 s each on 16 vCPUs (AMD EPYC, Intel Xeon).", "RPBE single point on a slab in our DFT code, with a search for lower electronic states, 2 runs (124 to 149 atoms): 113 to 147 s each on 16 vCPUs (AMD EPYC).", "rev-vdW-DF2 force constants of an adsorbate by finite differences in our DFT code, 5 runs (149 atoms): 1,492 to 2,829 s each on 16 vCPUs (Intel Xeon)."]}